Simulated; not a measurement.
{"formula": "AgBiCr4O14", "space_group": "I4", "property": "surface energy and band edges", "of": {"face": "(0 0 1)", "terminations": ["Bi, with 4 O at 1.12 Å beneath it as cut", "Ag, with 4 O at 0.95 Å beneath it as cut"]}, "method": {"name": "r²SCAN on a slab", "program": "dft"}, "notes": ["The cut isn't flat, but goes round some atoms.", "The cut breaks 5.5 Ag–O (2.66 Å) and 5.5 Bi–O (2.44 Å) bonds per nm², for the two new faces together.", "The slab's two sides differ, so its energy and stress are their means, and any pair of numbers is in the order of the terminations.", "The slab is bare and stoichiometric. A learned potential (PET-OMat) chose its cut.", "The values leave out spin–orbit coupling.", "The remaining notes are on the crystal's structure and ground state.", "With spin–orbit coupling a gap in r²SCAN is usually too narrow, so it needn't be nearer the real one than the gap without."], "caution": "Some of these results are doubtful; see the notes after them.", "values": {"mean_surface_energy_J_per_m2": null, "ionisation_energy_eV": null, "electron_affinity_eV": null}, "structure": {"cell": {"a": 8.537, "c": 8.056}, "sites": [["Ag", "2a", 0, 0, -0.0075], ["Bi", "2a", 0, 0, 0.4107], ["Cr", "8c", 0.1205, 0.3379, 0.7104], ["O", "4b", 0, 0.5, 0.1861], ["O", "8c", 0.0724, 0.246, 0.8743], ["O", "8c", 0.0991, 0.2256, 0.5491], ["O", "8c", 0.1031, 0.8015, 0.2227]], "relaxed_in": "r²SCAN", "starting_structure": "a measured one from the Crystallography Open Database", "slab": {"atoms": 100, "thickness_A": 20.1, "surface_cell": {"a": 8.54, "b": 8.54, "gamma": 90.0}}}, "ground_state": {"method": "r²SCAN", "program": "dft", "energy_above_hull_meV_per_atom": 0, "magnetic_order": "none"}, "notes_on_the_results": {"notes": ["As cut, the slab has an electric field inside, from a polar cut or from charge that passes between its sides, and it wasn't relaxed. Another termination of this face needn't have one. Such a field tilts a slab's levels, and makes its energy depend on its thickness. So its figures are unreliable, and none is given as a value.", "The remaining notes are on the crystal's structure and ground state.", "Without spin–orbit coupling, a wide gap in r²SCAN of an oxide of Bi is typically within about 10% of the measured edge of absorption."], "on_the_method": {"known_error": "None applies, since it gives no value."}}, "run_times": {"this_property": ["The learned potential PET-OMat, first guess at the structure, which DFT may not use (20 atoms): 11 s on 4 vCPUs (AMD EPYC).", "The learned potential PET-OMat, screening and relaxations of candidate slabs, 4 runs (at most 128 atoms): from 3.7 min (1 face) to 14 min (13 faces) on 16 vCPUs, summing to 26 min.", "r²SCAN single point, 12 runs: from 24 s (60 atoms, 4 k-points, cell with vacuum) to 4.1 min (60 atoms, 64 k-points, cell with vacuum) on 16 vCPUs (AMD EPYC), summing to 17 min.", "r²SCAN single point, 4 runs (20 atoms): from 16 s (54 k-points) to 35 s (45 k-points) on 4 vCPUs (AMD EPYC), summing to 94 s.", "r²SCAN relaxation in a fixed cell, 4 runs (cell with vacuum): from 69 s (60 atoms, 4 k-points, 10 steps) to 4.0 min (120 atoms, 6 k-points, 10 steps) on 16 vCPUs (AMD EPYC), summing to 9.3 min.", "r²SCAN single point with band energies, 2 runs (cell with vacuum): 2.8 min (100 atoms, 9 k-points, bands at 16 k-points) and 3.4 min (120 atoms, 6 k-points, bands at 17 k-points) on 16 vCPUs (AMD EPYC).", "r²SCAN single point with band energies, 2 runs (20 atoms, bands at 1 k-point): 12 s (32 k-points) and 12 s (3×3×3 k-mesh) on 4 vCPUs (AMD EPYC).", "HSE06 single point with band energies (20 atoms, 32 k-points, bands at 2 k-points): 37 s on 16 vCPUs (AMD EPYC).", "HSE06 single point (60 atoms, 4 k-points, cell with vacuum): 26 min on 16 vCPUs (AMD EPYC).", "Together these used 23 vCPU-hours.", "These runs were for 4 cuts of its faces together."]}}